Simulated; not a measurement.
{"fragment": "Cl", "formula": "Cl", "covered_by": "CO*, 12 in the cell, or 9.7 a nm²", "face": "tetragonal MoSi₂(112)", "about": "Part of a network of reactions for the thermal atomic layer deposition of MoSi2 on itself. The slab was cut from the crystal at rev-vdW-DF2's lattice (a = 3.215, c = 7.867 Å), and is 8.3 Å thick, with its lowest 57% of atoms held and Si outermost. In rev-vdW-DF2 it had the lowest surface energy of 19 endings of 9 low-index faces that aren't polar, each in its smallest cell, at chemical potentials midway between those of the film's equilibria with its two neighbouring solids. In rev-vdW-DF2's tests of this slab with Cl, CO and an adatom, a finer k-mesh than the energies' moved an energy of adsorption by up to 0.02 eV (1.8%), a wider cell (where the site was the same) by 0.03 eV (2.3%), and more held layers by 0.09 eV (7.4%), where the percentages are of those energies' mean size. Its outer atoms shift off their symmetric places, in patterns that lie within 0.02 eV a cell of one another. The film is taken to be this form of the crystal, though it may grow in another, or be amorphous.", "method": "Plane-wave PAW DFT in our DFT code. rev-vdW-DF2 made the structures and vibrations, from starts that learned potentials proposed, and r²SCAN+rVV10, optB88-vdW and RPBE are single points on those structures. optB88-vdW is close kin to rev-vdW-DF2, so their agreement shows little. RPBE has no dispersion, so it binds large fragments too weakly, to the slab and to each other. A star marks what is adsorbed. Energies are electronic, with no zero-point energy unless they say so. PET-MAD ran with D3 dispersion. The slab is Mo24Si60, with its lowest 48 atoms held, in a cell of 1.24 nm² by 25 Å, with a dipole correction. Its k-mesh is 2×2 shifted for structures and 3×3 for energies, which are extrapolated from a Gaussian smearing of 0.2 eV. Each energy had a search for lower electronic states. rev-vdW-DF2's also tested for a magnet, and the other methods have spin only where it found one. In a bond or a structure the slab's atoms are marked (s) and the layer's (l), and z is from the slab's highest atom under the layer alone. Atoms count as bonded within 1.22 times the sum of their covalent radii plus 0.1 Å, and hollows of different stacking aren't told apart. Wavenumbers are with the slab held still, so by the reduced mass the stretch of a bond to one of its atoms is too low, by up to about half where that atom is much the lighter. The layer is held still too, so the stretch of a heavy atom's bond to one of its light atoms can be several times too low. The layer's copies are spectators, and whatever the equation names is added to them. Every structure has that same count, which stay whole on the slab but are arranged anew, and its energy is taken against the layer alone, as its own search arranged it, which needn't be the lowest way. What is added can squeeze the spectators into the rest of a small cell, which can cost more than on a wide face at this coverage. Only a metal atom that is added, bare or in a complex, may bond to spectators, and not if one of its ligands is their like. Any other bond to one counts as another species, and so as another step. Whether such a layer would form, or last at a process's temperature, isn't tested here.", "the_layer_alone_in_rev-vdW-DF2": {"copies_by_their_bonds": {"C to 2 Si": 5, "C to 1 Mo": 3, "C to 1 Mo and 1 Si": 2, "C to 2 Si; O to 1 Si": 1, "C to 1 Si": 1}, "it_rebuilds_the_face": "It moves atoms of the slab by up to about 1.7 Å."}, "known_errors": ["Against 9 binding energies of H, O and small molecules on Ru, Rh and Ir, derived from measurements, the mean absolute error was 0.33 eV (29% of the mean size) in rev-vdW-DF2, 0.49 (43%) in r²SCAN+rVV10, 0.33 (29%) in optB88-vdW and 0.29 (25%) in RPBE. In rev-vdW-DF2, all of them were too strong. RPBE's error is mostly that of NH₃ and two alkanes, which it binds too weakly or not at all. In rev-vdW-DF2, 7 differences between them of over 0.2 eV (0.61 on average) were 25% off, and 100% had the right sign. So rev-vdW-DF2 missed our pass mark (0.2 eV and 25%, with differences under 50% off and 85% right in sign). Trends between faces are barely tested. No measured case had a halogen, a precursor or a large ligand, or was on Mo or a compound.", "That check is of clean faces. Among spectators only two values were checked, water's binding among O on Ru and CO's barrier to burning among O on Rh (with 0.44 of a layer, against the measured 0.5), and the mean absolute error was 0.18 eV (20% of the mean size) in rev-vdW-DF2, 0.33 (37%) in r²SCAN+rVV10, 0.18 (21%) in optB88-vdW and 0.27 (30%) in RPBE. These are too few for a pass.", "A lower arrangement may exist. A fragment that is no step's reactant has seldom had such a start.", "Of 161 random states and tops on covered faces, a search twice as long from another seed found one lower by over 0.1 eV for 29 (18%), by 1.12 eV at most, and only a higher one for 25. It found one for 1 of the 2 that had none.", "In 14 random cases with no spin in the narrower cells, VASP's r²SCAN+rVV10 gave the saddles' heights over their two ends within 0.008 eV of this program's on average (1.0% of their mean size), and 0.04 eV at worst."], "search": "The learned potential PET-MAD relaxed 124 starts, and then 64 changes to the lowest. Some were set aside, as two spectators came within bonding distance (18 starts); it bonded to a spectator (8 starts); one of the slab's atoms left its site (3 starts); a spectator rose out of contact with the slab (2 starts). Another learned potential relaxed the lowest again. DFT relaxed 4 of the proposed structures.", "reaction": "Cl(g) → Cl*", "its_energy_eV": {"covered": {"r²SCAN+rVV10": -3.09, "optB88-vdW": -3.05, "RPBE": -2.5, "signs": "agree"}, "clean": {"rev-vdW-DF2": -3.78, "r²SCAN+rVV10": -3.88, "optB88-vdW": -3.77, "RPBE": -3.45}}, "rise_from_the_clean_face_eV": {"r²SCAN+rVV10": 0.78, "RPBE": 0.95, "signs": "agree"}, "in_rev-vdW-DF2": {"bonded": "Cl to 1 Si", "bonded_on_the_clean_face": "Cl to 1 Si", "bonds_to_the_slab_Å": {"Cl1–Si(s)": [2.09]}, "bader_charge_e": -0.67, "work_function_eV": {"the_layer_alone": 5.77, "with_it": 5.79}, "to_the_nearest_spectators_Å": ["Cl1–C(l) 2.96", "Cl1–O(l) 2.98", "Cl1–O(l) 3.01"], "structure_Å": "Cl1 0.00 0.00 1.67; Si(s) 0.23 0.08 -0.41; C(l) -1.68 -2.42 1.99; O(l) -2.29 1.90 1.79; O(l) 2.56 -1.50 2.21"}, "notes_on_the_results": {"doubts": ["Cl*, with the layer, moves an atom of the slab by about 1.76 Å, so it doesn't simply lie on the face as that was cut."]}, "run_times": ["a search for a fragment's layers with the learned potential PET-MAD (128 atoms): 5,764 s on 16 vCPUs (AMD EPYC).", "anneals by molecular dynamics, and relaxations with a learned potential, and not DFT (108 atoms): 107 s on one shared H100.", "relaxations with a learned potential, and not DFT, 2 runs (108 to 109 atoms): 2 to 4 s each on one shared H100.", "rev-vdW-DF2 relaxation of a slab in our DFT code, 9 runs (108 to 109 atoms): 125 to 437 s each on 16 vCPUs (AMD EPYC, Intel Xeon).", "rev-vdW-DF2 single point on a slab in our DFT code, with a search for lower electronic states, 5 runs (108 to 109 atoms): 29 to 567 s each on 16 vCPUs (AMD EPYC, Intel Xeon).", "a search for a fragment's poses with the learned potential PET-MAD (85 atoms): 50 s on 16 vCPUs (AMD EPYC).", "a search for a fragment's poses among spectators with the learned potential PET-MAD (109 atoms): 940 s on 16 vCPUs (AMD EPYC).", "r²SCAN+rVV10 single point on a slab in our DFT code, with a search for lower electronic states, 3 runs (108 to 109 atoms): 121 to 450 s each on 16 vCPUs (AMD EPYC, Intel Xeon).", "optB88-vdW single point on a slab in our DFT code, with a search for lower electronic states, 3 runs (108 to 109 atoms): 46 to 71 s each on 16 vCPUs (AMD EPYC, Intel Xeon).", "RPBE single point on a slab in our DFT code, with a search for lower electronic states, 3 runs (108 to 109 atoms): 49 to 61 s each on 16 vCPUs (AMD EPYC, Intel Xeon).", "rev-vdW-DF2 force constants of an adsorbate by finite differences in our DFT code (109 atoms): 193 s on 16 vCPUs (Intel Xeon)."]}